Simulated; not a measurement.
{"formula": "ScTi3Ir4", "space_group": "P4/mmm", "property": "orbital make-up of the electronic states", "method": {"name": "r²SCAN, with Löwdin's projections of the states", "program": "our DFT code", "known_error": "In our tests on 61 crystals, our DFT code and VASP agreed within 0.05 eV on a centre and 1 point on a share nine times in ten, but another choice of orbitals often changes a share by 10 to 60% of itself, and typically moves a centre by 0.1 eV, or by 0.3 for an early metal's d and 0.7 for a metal's p."}, "notes": ["Our DFT code projects the states on free atoms' orbitals, made orthogonal by Löwdin's method, and our own script averages over energy, so counts and shares are approximate.", "A shell's centre is the mean energy of the middle 80% of its filled states, over all its element's atoms, and its marks are the means around their 10% and 90% points. Its count includes its share of the bonds, so a formally empty shell has one too.", "Energies are from the Fermi level, and states are counted down to −12 eV, or −17 for Sc 3d and Ti 3d. A shell may have gaps between its marks, so its centre is a mean and needn't be a level. Weight in a distant band can pull a mark far out, and the centre too.", "Densities of states are of both spins, and are converged to about 5%, except beside narrow peaks and in dips. Those at the Fermi level are averaged over about 0.1 eV, so beside a steep edge they take in its tail.", "The rest of the states lies in shells that aren't named, such as most elements' outer s, or in no orbital, as between the atoms. Most metals' empty p shells aren't projected on, so their neighbours' counts and shares take in part of that weight.", "The d shell of Sc is wide enough to take in part of the neighbours' states, so its weight in the filled states and at the Fermi level can be too high.", "These states are calculated without spin–orbit coupling, which would split Ir 5d."], "structure": {"cell": {"a": 4.218, "c": 6.893}, "sites": [["Sc", "1a", 0, 0, 0], ["Ti", "1b", 0, 0, 0.5], ["Ti", "1c", 0.5, 0.5, 0], ["Ti", "1d", 0.5, 0.5, 0.5], ["Ir", "4i", 0, 0.5, 0.265]], "relaxed_in": "r²SCAN", "starting_structure": "a calculated one from the Alexandria database"}, "values": {"filled_shells": {"Sc 3d": {"electrons_per_atom": 1.9, "centre_eV": -3.01, "lower_mark_eV": -5.4, "upper_mark_eV": -0.5}, "Ti 3d": {"electrons_per_atom": 2.8, "centre_eV": -3.05, "lower_mark_eV": -5.4, "upper_mark_eV": -0.4}, "Ir 5d": {"electrons_per_atom": 8.0, "centre_eV": -3.6, "lower_mark_eV": -5.3, "upper_mark_eV": -1.8}}, "states_at_the_fermi_level_per_eV_per_atom": 0.85, "mean_states_per_eV_per_atom_in_ranges_from_the_fermi_level": {"−1.5 to 0 eV": 0.43, "−0.3 to 0 eV": 0.62, "0 to 0.3 eV": 0.91, "0 to 1.5 eV": 1.27}, "shares_at_the_fermi_level_percent": {"Ti 3d": 54, "Ir 5d": 20, "Sc 3d": 12, "the rest": 14}, "states_at_the_fermi_level_per_eV_per_atom_of_its_element": {"Sc 3d": 0.84, "Ti 3d": 1.23, "Ir 5d": 0.34}}, "ground_state": {"method": "r²SCAN", "program": "our DFT code", "energy_above_hull_meV_per_atom": 47, "magnetic_order": "none"}, "notes_on_the_results": {"notes": ["Within 1.5 eV of the Fermi level the density of states, per eV and atom and averaged over about 0.1 eV, is highest (1.73) at +0.85 eV. Within 1.5 eV of the Fermi level it is lowest (0.34) at −1.15 eV."]}, "run_times": {"this_property": ["Our DFT code, r²SCAN single point with density of states (8 atoms, 405 k-points, 2,560-point k-mesh for the density of states): 13 s on 16 vCPUs (AMD EPYC)."]}}